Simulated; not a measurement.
{"formula": "CaYCuSe2S", "space_group": "Cmcm", "property": "quasiparticle band gap", "method": {"name": "G₀W₀ from r²SCAN with the DFT code's correction for the incomplete basis, without phonons or spin–orbit coupling, but for the values that name the coupling", "program": "The DFT code, with the basis correction from", "known_error": "In our tests on 40 compounds of Cu, G₀W₀ from r²SCAN with the basis correction and the self-energy's diagonal alone missed 26 measured band gaps by 0.3 eV on average (by 14% in the median) and by 0.8 at worst, and was too wide in 6 and too narrow in 20. It lay from 0.19 eV below to 0.78 eV above the 14 measured optical gaps, which excitons can lower, and differed from them by 7% in the median. Spin–orbit coupling was included in those tests."}, "notes": ["For the gap with spin–orbit coupling, each band edge is moved as the coupling moves it in r²SCAN.", "Excitons absorb light below this gap: by some tens of meV in a covalent semiconductor, by up to several tenths of an eV in an oxide, and by 1 to 4 eV where molecular ions or separate groups, such as NO₂⁻ or VO₄³⁻, hold them.", "Coordinates of k are in the reciprocal axes of the conventional cell."], "values": {"band_gap_eV": 2.26, "gap_type": "indirect", "valence_top_at": "Γ", "conduction_bottom_at": "zone-boundary point k = (0, 1, 0)", "least_direct_gap_eV": 2.65, "least_direct_gap_at": "zone-boundary point k = (0, 1, 0)", "numerical_error_eV": 0.25, "quasiparticle_weight_at_valence_top": 0.75, "quasiparticle_weight_at_conduction_bottom": 0.79, "gap_between_the_same_states_in_r²SCAN_eV": 1.33, "gap_between_the_same_states_with_bare_exchange_eV": 8.7, "band_gap_with_spin_orbit_eV": 2.23, "least_direct_gap_with_spin_orbit_eV": 2.63}, "structure": {"cell": {"a": 3.955, "b": 12.994, "c": 10.314}, "sites": [["Ca", "4c", 0, 0.2578, 0.25], ["Y", "4a", 0, 0, 0], ["Cu", "4c", 0, 0.5211, 0.25], ["Se", "8f", 0, 0.3546, 0.5721], ["S", "4c", 0, 0.92, 0.25]], "relaxed_in": "r²SCAN", "starting_structure": "a calculated one from the Open Quantum Materials Database"}, "ground_state": {"method": "r²SCAN", "program": "dft", "energy_above_hull_meV_per_atom": 1, "band_gap_eV": 1.33, "magnetic_order": "none"}, "notes_on_the_results": {"notes": ["On 48 k-points, with the screening and the empty bands cut off at 100 eV, G₀W₀'s gap is an unconverged 1.97 eV between the final edge states. Extrapolating the mesh, from 24 and 48 points, changes that by +0.01 eV. The DFT code's own correction for the incomplete basis, taken from two further runs on that finer mesh, one without it and one with it and with the program's own choice of bands and screening cutoff, changes it by +0.28 eV. The numerical error is about ±0.25 eV, mostly from the basis. The basis's share of that error isn't measured for this crystal, but is taken as 40% of the correction, and at least 0.25 eV.", "The compact d levels of Cu converge very slowly with the basis in GW, so where they form a band edge, the gap rests on the DFT code's correction for that basis, and may be off by a few tenths of an eV.", "As is usual, this G₀W₀ takes only the self-energy's diagonal, and linearises the quasiparticle equation. The weights Z are from the runs without the basis correction.", "The DFT code gives the quasiparticle levels and their correction for the basis, and our own scripts extrapolate them in k-points and interpolate them onto a denser mesh of k-points."]}, "run_times": {"this_property": ["G₀W₀@r²SCAN quasiparticle energies with their ground state, 2 runs (12 atoms, 680 bands, 100 eV screening cutoff): 27 s (24 k-points) and 42 s (48 k-points) on 16 vCPUs (Intel Xeon).", "r²SCAN single point with band energies (12 atoms, 48 k-points, bands at 11 k-points): 12 s on 4 vCPUs (Intel Xeon).", "G₀W₀@r²SCAN quasiparticle energies without the basis correction, with their ground state (12 atoms, 48 k-points, 680 bands, 100 eV screening cutoff): 4.9 min on 4 vCPUs (Intel Xeon).", "G₀W₀@r²SCAN quasiparticle energies with the basis correction, with their ground state (12 atoms, 48 k-points, 426 bands, 100 eV screening cutoff): 3.6 min on 4 vCPUs (Intel Xeon).", "r²SCAN+SOC single point with band energies (12 atoms, 48 k-points, with a search for the band edges over many further k-points): 23 s on 16 vCPUs (Intel Xeon).", "Together these used 59 vCPU-minutes."]}}